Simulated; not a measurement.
{"formula": "Tl2Cu2SnS4", "space_group": "Ibam", "property": "relaxed structure and ground state", "method": {"name": "r²SCAN+D4", "program": "dft", "in_general": "The crystal is relaxed with density functional theory in a plane-wave PAW code, using r²SCAN+D4, with spin. That is r²SCAN, a meta-GGA functional, with the D4 correction for dispersion forces. DFT starts from a learned potential's guess (PET-MAD or PET-OMat) where that lies near the starting structure, and from the starting structure too where the guess goes far. A few collinear magnetic orders are tried wherever a moment survives, and the relaxation keeps the starting symmetry unless such an order lowers it. All this is at 0 K, for perfectly ordered crystals, without zero-point energy, spin–orbit coupling or a Hubbard U. D4 adds an attraction between pairs of atoms, whose strength goes by their elements, their numbers of neighbours and their estimated charges, and a term for triples. For many elements the pairs' strength can change abruptly with the number of neighbours, which put steps of up to 40 meV per atom in the energies of their measured crystals as we scaled the cells. Such steps turned up with Be, Na, Mg, K, Ca, Cr, Mn, Fe, Co, Ni, Rb, Sr, Tc, Ru, Pd, In, Sn, Cs, Ba, Eu, Re, Os, Tl and Pb, though seldom with some of them. Smaller ones, of up to about 7 meV per atom, also turned up with some of the other elements, most often Mo and W.", "caveats": ["Spin–orbit coupling, which is left out, may narrow or close this gap. In our tests on 202 insulators with thallium, pooled over methods from PBE and r²SCAN to hybrids and G₀W₀, it took 0.15 eV off the gap in the median, and up to 1.0."]}, "notes": ["The dispersion term of r²SCAN+D4 can change abruptly with an atom's number of neighbours. As we scaled measured crystals' cells, this put steps of up to 7 meV per atom in the energies of some with Sn, and of up to 13 meV per atom in the energies of some with Tl. We didn't check this crystal or its elements' references for such a step. One could make its cell and energy wrong."], "structure": {"cell": {"a": 5.278, "b": 11.405, "c": 13.527}, "sites": [["Tl", "8j", 0.237, 0.3784, 0], ["Cu", "8g", 0, 0.2749, 0.25], ["Sn", "4a", 0, 0, 0.25], ["S", "16k", 0.2342, 0.1305, 0.1438]], "relaxed_in": "r²SCAN+D4", "starting_structure": "a measured one from the Crystallography Open Database", "before_relaxation": {"space_group": "Ibam", "cell": {"a": 5.379, "b": 11.268, "c": 13.413}, "sites": [["Tl", "8j", 0.2345, 0.3784, 0], ["Cu", "8g", 0, 0.2809, 0.25], ["Sn", "4a", 0, 0, 0.25], ["S", "16k", 0.2309, 0.1283, 0.1415]]}}, "values": {"volume_Å3_per_atom": 22.62, "density_g_per_cm3": 6.39, "formation_energy_eV_per_atom": -0.422, "band_gap_eV": 0.42, "least_direct_gap_eV": 0.84, "magnetic_order": "none"}, "measured": ["Measured at 175 K: a = 5.379 Å, b = 11.268 Å and c = 13.413 Å (McGuire et al., Chemistry of Materials, 2005; COD 4000522). The relaxed volume is 0.2% larger. In the measured cell, the relaxed fractional coordinates put every atom within 0.07 Å of its measured place."], "notes_on_the_results": {"notes": ["Relaxed Tl₂Cu₂SnS₄: space group Ibam, 18 atoms in the primitive cell, 22.62 Å³ per atom, 6.39 g/cm³", "Neighbours: Tl has 8 S at 3.27 to 3.48 Å and 1 Tl at 3.73 Å [TlS₈ cube]. Cu has 4 S (2 at 2.28 and 2 at 2.51 Å) and 2 Cu at 2.70 Å [CuS₄ tetrahedron, uneven bonds, angles 98 to 124°]. Sn has 4 S at 2.41 Å [SnS₄ tetrahedron, angles 104 to 118°]. S has 2 Cu at 2.28 and 2.51 Å, 1 Sn at 2.41 Å and 4 Tl at 3.27 to 3.48 Å. The shortest Cu–Sn distance is 3.14 Å, Tl–Cu 3.79 Å and Tl–Sn 3.91 Å.", "Formation energy: −0.422 eV per atom, from hcp Tl (space group P6_3/mmc), fcc Cu (space group Fm-3m), grey Sn (space group Fd-3m) and orthorhombic S₈ (space group Fddd).", "Magnetism: no moments survive from a start with parallel spins.", "Band gap (r²SCAN+D4): 0.42 eV, indirect, from a point near k = (0.36, 0, 0) to Γ. The least direct gap is 0.84 eV, at Γ. Spin–orbit coupling, which is left out, may narrow or close this gap. In our tests on 202 insulators with thallium, pooled over methods from PBE and r²SCAN to hybrids and G₀W₀, it took 0.15 eV off the gap in the median, and up to 1.0. Here k is in the reciprocal axes of the conventional cell."]}, "run_times": {"this_calculation": ["r²SCAN+D4 single point (18 atoms, 24 k-points, spin-polarised): 30 s on 4 vCPUs (Intel Xeon).", "r²SCAN+D4 single point (18 atoms, 192 k-points): 9 s on 16 vCPUs (AMD EPYC).", "r²SCAN+D4 relaxation, 2 runs (18 atoms): 9 s (135 k-points, 3 steps) and 15 s (72 k-points, 9 steps) on 16 vCPUs (AMD EPYC).", "r²SCAN+D4 single point with band energies, 2 runs (18 atoms, 72 k-points): 7 s (bands at 16 k-points) and 13 s (bands at 74 k-points) on 16 vCPUs (AMD EPYC).", "Together these used 16 vCPU-minutes."]}}